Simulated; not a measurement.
{"formula": "Ag3CrSe4", "space_group": "P-43m", "property": "band gap", "method": {"name": "HSE06, without phonons or spin–orbit coupling", "program": "dft", "known_error": "In our tests HSE06 left no gap in two magnets that are measured to have one of about 1 eV or more."}, "notes": ["The calculation keeps the crystal's symmetry, so it could miss a gap that needs orbitals or charges to order, or atoms to pair.", "The remaining notes are on the crystal's structure and ground state.", "Without a U, r²SCAN+rVV10 can turn an insulating sulfide or selenide with moments into a metal, as r²SCAN did GaV₄S₈ in our tests, though most such metals had no gap in HSE06 either.", "r²SCAN+rVV10 can give a metal moments that are too large, or that the real one lacks, and can choose the wrong order."], "caution": "The crystal's structure or ground state is in some doubt; see the notes after the results.", "values": {"band_gap_eV": 0.0}, "structure": {"cell": {"a": 6.131}, "sites": [["Ag", "3c", 0, 0.5, 0.5], ["Cr", "1b", 0.5, 0.5, 0.5], ["Se", "4e", 0.2761, 0.2761, 0.2761]], "relaxed_in": "r²SCAN+rVV10", "starting_structure": "a calculated one, made by putting other elements into a structure from the Materials Project or the Crystallography Open Database and relaxing it with the learned potential PET-OMat"}, "ground_state": {"method": "r²SCAN+rVV10", "program": "dft", "energy_above_hull_meV_per_atom": 203, "band_gap_eV": 0.0, "magnetic_order": "ferromagnetic", "kind_of_order_is_decided_in_this_method": false}, "notes_on_the_results": {"notes": ["It isn't counted as a half-metal in HSE06: the minority spin has a gap of 2.77 eV, but the Fermi level lies at or beyond its lower edge.", "The remaining notes are on the crystal's structure and ground state.", "The magnetic order is undecided, since the orders that were compared may have ended in different structures or states."]}, "run_times": {"this_property": ["HSE06 single point with band energies, 2 runs (8 atoms, 54 k-points, bands at 6 k-points, spin-polarised): 61 to 63 s each on 16 vCPUs (AMD EPYC).", "PBEsol+U single point, 4 runs (8 atoms, 3×3×3 k-mesh, spin-polarised): 7 to 13 s each on 4 vCPUs (AMD EPYC), summing to 41 s.", "PBEsol+U search for the lowest filling of the orbitals (8 atoms, 3×3×3 k-mesh, spin-polarised, light settings): 9 s on 4 vCPUs (AMD EPYC).", "Together these used 36 vCPU-minutes."]}}